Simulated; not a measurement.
{"formula": "Zr3NbRh2", "space_group": "P4/mmm", "property": "Bader charges", "method": {"name": "r²SCAN, with Bader's analysis of the density", "program": "our DFT code", "known_error": "In our tests on over 100 crystals, our DFT code's and VASP's mean charges of an element differed by 0.01 e in the median, and by about 0.3 e at most, in perchlorates, where our DFT code's match a calculation with all the electrons."}, "notes": ["Sites are numbered by element in the order of the structure's list, and are given only where an element's atoms differ by 0.05 e or more.", "A Bader charge is not an oxidation state: in a salt it's usually smaller, and in an alloy it also counts how the atoms share the space.", "Our own script averages the atoms' charges, and gives any maximum of the density on a bond between two like atoms of a non-metal or metalloid to those atoms.", "Electrons between the atoms, as in an electride, count as an atom's unless the density has a maximum there."], "values": {"mean_charges_e": {"Zr": 1.28, "Nb": -0.67, "Rh": -1.58}, "charges_of_unlike_sites_e": {"Zr1": 1.62, "Zr2": 1.1}, "mean_basin_volumes_Å3": {"Zr": 14.8, "Nb": 22.1, "Rh": 22.3}}, "structure": {"cell": {"a": 3.324, "c": 10.043}, "sites": [["Zr", "1a", 0, 0, 0], ["Zr", "2g", 0, 0, 0.3235], ["Nb", "1d", 0.5, 0.5, 0.5], ["Rh", "2h", 0.5, 0.5, 0.1541]], "relaxed_in": "r²SCAN", "starting_structure": "a calculated one from the Alexandria database"}, "ground_state": {"method": "r²SCAN", "program": "our DFT code", "energy_above_hull_meV_per_atom": 42, "magnetic_order": "none"}, "run_times": {"this_property": ["Our DFT code, r²SCAN single point with Bader charges (6 atoms, 768 k-points): 14 s on 4 vCPUs (AMD EPYC)."]}}